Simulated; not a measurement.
{"formula": "Mg2Pd2Bi", "space_group": "P4/mbm", "property": "plasma frequency and Fermi velocity", "method": {"name": "r²SCAN", "program": "The DFT code and BoltzTraP2 26.3.1", "known_error": "In our tests on 28 metals, its plasma frequencies missed the measured ones by 13% in the median and were mostly too high, most of all in the magnets Fe and FeSn, at 1.7 and 2.6 times the measured."}, "notes": ["BoltzTraP2 interpolated the bands from 714 irreducible k-points. The sums over the Fermi surface are at 300 K, without spin–orbit coupling. The plasma frequency is Drude's, unscreened. All electrons are taken to have one mean free path λ, which isn't calculated. Correlations that make electrons heavier are left out."], "structure": {"cell": {"a": 7.554, "c": 3.296}, "sites": [["Mg", "4g", 0.1526, 0.6526, 0], ["Pd", "4h", 0.3622, 0.8622, 0.5], ["Bi", "2b", 0, 0, 0.5]], "relaxed_in": "r²SCAN", "starting_structure": "a calculated one from the Alexandria database"}, "values": {"plasma_frequency_eV": 5.91, "rms_fermi_velocity_1e5_m_per_s": 8.99, "resistivity_times_mean_free_path_1e-16_ohm_m2": 13.6, "lowest_plasma_frequency_eV": 5.11, "highest_plasma_frequency_eV": 7.24, "resistivity_times_mean_free_path_along_best_axis_1e-16_ohm_m2": 10.1, "resistivity_times_mean_free_path_along_worst_axis_1e-16_ohm_m2": 16.5}, "ground_state": {"method": "r²SCAN", "program": "dft", "energy_above_hull_meV_per_atom": 107, "magnetic_order": "none"}, "notes_on_the_results": {"notes": ["The plasma frequency is 5.11 eV in the ab plane and 7.24 along c, with a root mean square of 5.91. On their own k-mesh, these sums have 0.31 states per eV and atom at the Fermi level.", "The resistivity times λ is 16.5 × 10⁻¹⁶ Ω m² in the ab plane and 10.1 along c, with a harmonic mean of 13.6."]}, "run_times": {"this_property": ["r²SCAN single point with band energies (10 atoms, 224 k-points, bands at 54 k-points): 31 s on 4 vCPUs (Intel Xeon).", "r²SCAN single point with band energies, 6 runs (10 atoms, 224 k-points): from 14 s (bands at 120 k-points) to 33 s (bands at 714 k-points) on 16 vCPUs (Intel Xeon), summing to 2.1 min.", "BoltzTraP2, band interpolation and Boltzmann transport, 4 runs (10 atoms, 8 bands): from 13 s (120 irreducible k-points) to 21 s (714 irreducible k-points) on 4 vCPUs (AMD EPYC), summing to 68 s.", "Together these used 41 vCPU-minutes."]}}